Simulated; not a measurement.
{"film": "amorphous InGaZnO₄ of low density (5.53 g/cm³)", "defect": "an oxygen vacancy", "method": "Plane-wave PAW DFT in VASP 6.6.1, with the potentials In_d, Ga_d_GW, Zn, O and H, at 450 eV, in a periodic amorphous cell of about 72 metal atoms, made self-consistent at the one k-point (¼, ¼, ¼). Each run begins with a rough one in PBEsol, which in a charged cell gives a BRMIX warning, as it starts from neutral atoms. Every run is a single point at a structure that r²SCAN relaxed in our DFT code, in a cell that a learned potential had quenched. A defect's structure is a minimum from a search about one site. It needn't be the lowest there, nor its charge the stable one. The cell has one defect for about 100 O, and a uniform background cancels any charge. Its O are matched to the perfect film's by the least movement, which also names any vacant site, and a distance from the defect is from the nearest of that site and its H. r²SCAN and LAK are meta-GGAs, and HSE06 is a screened hybrid. A shift is a core electron's binding energy, as XPS sees it, less its element's mean in the perfect cell. An initial-state shift has no hole, and is that of the depth of r²SCAN's 1s level, for the metals too. A shift with the hole comes from the cost in total energy of taking an electron from one atom's O 1s, In 3d, Ga 2p or Zn 2p shell and out of the cell, while the valence electrons relax, without spin, and the atoms and the other core electrons are held. That cost less the 1s level's depth is set against its mean over eight O, or two atoms of that metal, drawn at random from the perfect cell, and the difference is added to the initial-state shift. A defect's cell is aligned with the perfect one on the levels of the half of the atoms that lie furthest from the defect. The atoms described are any hydroxyl's O, the nearest metal to any H on metal and, where electrons are trapped, the nearby metal or pair of metals whose spheres gain most s electrons in r²SCAN. Beside an H, those must also match the metals that hold the electrons in our DFT code. If that leaves no O or no metal, the most changed one is added, which is that within 4 Å whose 1s level the defect moves most, up or down. In, Ga and Zn count as bonded to O within 2.65, 2.35 and 2.5 Å, and to H within 2.45, 2.2 and 2.25, and H to O within 1.3.", "film's_making": "The film is modelled by 8 cubic, periodic and stoichiometric cells of 168 atoms, with no surface and no hydrogen of their own. A learned potential cooled each from a melt, at 10 K/ps from 1,900 to 700 K, in a swollen box that it then released, which left it less dense, with wider voids. r²SCAN relaxed the cells to zero pressure, though a cube keeps a shear stress of about 1 GPa, and aged them: it put a vacancy (neutral, and +2) or a proton at each O, or a hydride beside each metal atom, relaxed, undid that and relaxed again, and kept any form that was over 0.04 eV lower with no O–O or metal–metal bond. A wider search can still find lower ones. A sputtered or ALD film isn't made so, and its structure may differ.", "known_errors": "An initial-state shift can have the wrong sign beside a defect: in our first 450 or so defects, r²SCAN's hole added 0.4 to 1.0 eV at a hydroxyl, and took 0.3 to 1.0 eV from a metal with trapped electrons, 0.2 ± 0.1 from a hydride's metal and 0.1 ± 0.2 from an O beside a vacancy. Beside a charged defect that was alone, with no free carriers, the shifts would be roughly 0.2 eV higher for each positive charge and lower for each negative one, which can be 100% of them, and that isn't added. The few drawn atoms leave the zero of the shifts with a hole unsure by about 0.04 eV, or 8% of a shift of 0.5 eV. In five defects' cells, a cutoff of 600 eV or four k-points moved r²SCAN's shifts by at most 0.01 eV, or 2% of their mean size. Between gases, such shifts were within about 5% of those of PySCF with all electrons, though each metal had only two or three gases. No larger cell was tried, and no second code has repeated a film.", "lab_check": "Against hydroxyls' measured O 1s shifts in eight crystalline hydroxides and oxyhydroxides, r²SCAN's were 14% (0.16 eV) off on average, mostly too small, which passes our bar of 25%. LAK's and HSE06's were 12% off. In amorphous InGaZnO₄, ZnGa₂O₄ and ZnAl₂O₄, seven separations of O 1s from a metal's line, less the same in that metal's own oxide, were 92% (0.23 eV) off in r²SCAN, which misses that bar, though the sources themselves scatter by 0.1 to 0.3 eV. The shifts of metal–metal bonds in GaSe and InSe had the right sign and were 33% too small, but are too few for a test. No shift at a vacancy or a hydride was checked.", "series": "XPS shifts: oxygen vacancies in amorphous InGaZnO₄ of low density (5.53 g/cm³)", "cell": {"name": "cell 4, site 130", "atoms_with_no_defect": "In24 Ga24 Zn24 O96", "side_Å": 13.16, "film's_density_g/cm³": 5.53}, "charge": "0", "metals_about_the_vacant_site_in_the_perfect_film": "In2GaZn", "atoms_within_4_Å_of_the_defect_or_described_below,_by_their_numbers_in_this_cell,_xyz_in_Å": "the vacant site: 0.00 0.00 0.00; Ga 30: -0.61 1.08 -0.63; Zn 70: 0.36 -1.24 -1.02; O 142: -1.13 1.91 1.00; In 19: 2.19 1.14 -0.36; O 73: -0.59 -1.57 2.19; O 122: 0.72 2.35 -1.26; O 117: 2.24 -0.62 -1.58; In 4: -1.86 0.27 2.19; O 152: 1.84 1.57 1.71; O 150: -1.96 1.18 -1.95; O 136: 1.39 -2.67 0.18; Ga 39: 1.09 -2.17 2.00; O 79: -3.32 0.09 0.62; O 133: -0.47 -2.42 -2.34; Zn 55: 0.29 2.40 2.46; O 106: -0.49 0.95 3.63; O 82: 3.78 0.05 0.77", "atoms": [{"line": "O 1s of atom 150", "is": "the most changed O within 4 Å", "neighbours_(and_how_many_O_each_metal_has)": "Ga at 1.82 Å (4 O), Ga at 1.89 Å (3 O), In at 2.06 Å (5 O)", "from_the_defect_Å": 3.01, "in_the_perfect_film": "Ga at 1.83 Å (4 O), Ga at 1.83 Å (4 O), In at 2.08 Å (5 O)", "moved_from_there_Å": 0.06, "initial-state_shift_in_r²SCAN_eV": 0.46, "of_which_the_change_from_the_perfect_film_eV": -0.39, "shift_with_the_hole_eV": {"r²SCAN": 0.54, "LAK": 0.55, "HSE06": 0.55}}, {"line": "Ga 2p of atom 30", "is": "a metal with a share of the trapped electrons", "neighbours": "O at 1.89, 1.91 and 1.94 Å; nearest metal Zn at 2.55 Å", "from_the_defect_Å": 1.39, "in_the_perfect_film": "O at 1.83, 1.84, 1.85 and 1.86 Å; nearest metal In at 2.90 Å", "moved_from_there_Å": 0.54, "s_electrons_gained_in_r²SCAN": 0.1, "initial-state_shift_in_r²SCAN_eV": 0.2, "of_which_the_change_from_the_perfect_film_eV": -0.07, "shift_with_the_hole_eV": {"r²SCAN": -0.28, "LAK": -0.3, "HSE06": -0.32}}, {"line": "Zn 2p of atom 70", "is": "a metal with a share of the trapped electrons", "neighbours": "O at 1.96, 2.06 and 2.12 Å; nearest metal Ga at 2.55 Å", "from_the_defect_Å": 1.65, "in_the_perfect_film": "O at 1.89, 1.94, 2.02 and 2.06 Å; nearest metal In at 3.06 Å", "moved_from_there_Å": 0.31, "s_electrons_gained_in_r²SCAN": 0.05, "initial-state_shift_in_r²SCAN_eV": 0.62, "of_which_the_change_from_the_perfect_film_eV": 0.59, "shift_with_the_hole_eV": {"r²SCAN": 0.04, "LAK": 0.02, "HSE06": -0.01}}], "other_atoms_within_4_Å": {"columns": "the atom (and its neighbours), its distance from the defect in Å, its initial-state shift in r²SCAN, and the change in that from the perfect film, in eV", "rows": ["O 142 (InGaZn2) 2.44 0.09 0.01", "In 19 (5 O, was 6 O) 2.50 0.28 0.10", "O 73 (InGaZn) 2.76 -0.12 0.03", "O 122 (InGa2) 2.76 0.19 -0.29", "O 117 (In2Zn2) 2.81 0.03 0.01", "In 4 (6 O) 2.89 0.08 -0.10", "O 152 (InGaZn) 2.96 -0.10 0.14", "O 136 (InGaZn2) 3.01 0.44 -0.10", "Ga 39 (4 O) 3.15 0.36 0.03", "O 79 (In4) 3.38 -0.05 0.02", "O 133 (InGaZn) 3.40 0.08 -0.17", "Zn 55 (4 O) 3.45 -0.09 -0.07", "O 106 (InGaZn) 3.79 -0.22 -0.04", "O 82 (In2Ga2) 3.86 0.06 -0.01"]}, "initial-state_shifts_in_r²SCAN_of_the_cell's_95_O": {"mean_change_from_the_perfect_film_of_the_11_within_4_Å_eV": -0.07, "greatest_eV": {"here": 0.96, "at_the_same_sites_in_the_perfect_film": 0.95}, "number_over_+0.8_eV": {"here": 3, "at_the_same_sites_in_the_perfect_film": 4}}, "mean_seconds_for_one_hole_on_16_vCPUs,_with_the_last_two_starting_from_r²SCAN's_orbitals": {"the start in PBEsol": 262, "r²SCAN": 410, "LAK": 602, "HSE06": 2694}, "run_times": ["r²SCAN ground state, with core levels and field gradients, in VASP, 2 runs (167 to 168 atoms): 605 to 620 s each on 16 vCPUs (AMD EPYC).", "single points with a core hole in r²SCAN, then LAK, then HSE06, in VASP, 3 runs (167 atoms): 3,808 to 4,073 s each on 16 vCPUs (AMD EPYC, Intel Xeon).", "LAK ground state, with core levels and field gradients, in VASP (167 atoms): 907 s on 16 vCPUs (Intel Xeon).", "HSE06 ground state, with core levels and field gradients, in VASP (167 atoms): 3,454 s on 16 vCPUs (Intel Xeon)."]}